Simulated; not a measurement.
{"formula": "Cs3AcPu2Te6", "space_group": "C2/m", "property": "magnetic ground state among collinear orders", "method": {"name": "r²SCAN+rVV10", "program": "dft", "known_error": "On compounds of Ce, Yb and the actinides in our tests, it told rightly whether a magnet has a net moment or is an antiferromagnet in 29 of 41, and gave moments to 30 of 43 that have no magnetic order."}, "notes": ["The moments are spins alone, and a site's is that within a sphere whose radius is about 0.4 of its atom's shortest bond.", "A label such as Te1 counts that element's sites, in the structure's order.", "The values with spin–orbit coupling rest on a further run, with no atom moved and the spins started along c. All the others leave it out. A small change in an actinide's spin doesn't show that the coupling matters little.", "A partly filled 5f shell has several states in r²SCAN, and a calculation can end in one that is up to 0.1 eV per atom above the lowest, with another gap and another ranking of the magnetic orders.", "The moments on plutonium are the spins alone, without the orbital moment, which opposes the spin and is usually as large or larger. The real moments on plutonium, and their order, may be quite different, or they may vanish. With five 5f electrons plutonium's real moment is about 1 μB at most, and with six it is zero, so a larger spin here doesn't mean a larger real moment.", "With moments on an open 5f shell, the gap in r²SCAN+rVV10 was typically one to two thirds of HSE06's in our tests, both without spin–orbit coupling, which may narrow them.", "With spin–orbit coupling a gap in r²SCAN+rVV10 is usually too narrow, so it needn't be nearer the real one than the gap without."], "caution": "Some of these results are doubtful; see the notes after them.", "values": {"magnetic_order": "antiferromagnetic", "kind_of_order_is_decided_in_this_method": true, "net_moment_μB_per_formula_unit": 0.0, "site_moments_μB": {"Pu": [4.99, -4.99], "Te1": [0.05, -0.05]}, "with_spin_orbit": {"sizes_of_spin_moments_μB": {"Pu": 4.81}}, "without_it_on_the_same_k_points": {"sizes_of_spin_moments_μB": {"Pu": 4.99}}, "list_of_orders": [{"order": "the ground state's order (spins opposed in none of the Pu–Pu pairs at 4.70 Å, all at 4.72 Å and half at 9.24 Å)", "energy_meV_per_magnetic_atom": -2.9}, {"order": "spins opposed in none of the Pu–Pu pairs at 4.70 Å, all at 4.72 Å and none at 9.24 Å", "energy_meV_per_magnetic_atom": -1.2}, {"order": "parallel spins", "energy_meV_per_magnetic_atom": 0}, {"order": "spins opposed in none of the Pu–Pu pairs at 4.70 Å, half at 4.72 Å and half at 9.24 Å", "energy_meV_per_magnetic_atom": 0.6}, {"order": "spins opposed in all of the Pu–Pu pairs at 4.70 Å, all at 4.72 Å and all at 9.24 Å", "energy_meV_per_magnetic_atom": 2.2}]}, "structure": {"cell": {"a": 8.161, "b": 14.126, "c": 9.241, "beta": 107.06}, "sites": [["Cs", "2a", 0, 0, 0], ["Cs", "4g", 0, 0.3376, 0], ["Ac", "2d", 0, 0.5, 0.5], ["Pu", "4h", 0, 0.1671, 0.5], ["Te", "4i", 0.2182, 0, 0.6954], ["Te", "8j", 0.2394, 0.3266, 0.6975]], "relaxed_in": "r²SCAN+rVV10", "starting_structure": "a calculated one from the Alexandria database"}, "ground_state": {"method": "r²SCAN+rVV10", "program": "dft", "energy_above_hull_meV_per_atom": 4}, "notes_on_the_results": {"notes": ["By their coarse meshes of k-points, the list's energies can be several meV off.", "Spins are opposed in 2/3 of the Pu–Pu pairs at 4.71 Å.", "This is the lowest state found from 11 collinear starts. The list's distances and energies, per Pu, are from rougher runs with fewer k-points, on the structure relaxed from parallel spins. With the two compared states relaxed and with the full k-points, this state lies 4.0 meV per Pu below parallel spins. The list leaves out further states, from +2.5 up.", "The ground state's band edges weren't searched for again with spin–orbit coupling, so its gap with that may be too wide."]}}